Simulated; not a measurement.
{"formula": "Cs2Cu3SnF12", "space_group": "R-3m", "property": "orbital make-up of the electronic states", "method": {"name": "r²SCAN+U (U = 3 eV on Cu), with Löwdin's projections of the states", "program": "our DFT code", "known_error": "In our tests on eleven compounds of Cr to Ni, VASP's U, which acts on other orbitals than our DFT code's, gave the d states 1 to 9 points more of the valence edge, in one made the lowest empty state another band's, and moved the d states' centre up by up to 0.4 eV and the anion's p down by up to 0.6 in the five where those were compared, while another choice of orbitals often changes a share by 10 to 60% of itself."}, "notes": ["Our DFT code projects the states on free atoms' orbitals, made orthogonal by Löwdin's method, and our own script averages over energy, so counts and shares are approximate.", "A shell's centre is the mean energy of the middle 80% of its filled states, over all its element's atoms, and its marks are the means around their 10% and 90% points. Its count includes its share of the bonds, so a formally empty shell has one too.", "What a shell has below the lowest energy that is counted, as in the 2s bands of N, O and F, is left out, so its count can be short.", "Energies are from the valence-band top, and states are counted down to −12 eV, or −17 for Cs 5p and Sn 5s. A shell may have gaps between its marks, so its centre is a mean and needn't be a level. Weight in a distant band can pull a mark far out, and the centre too.", "The U lowers the filled states of the shell that it acts on and raises the empty ones, so these figures depend on its size.", "The shares of the highest filled and the lowest empty state are means over any states that are degenerate with them. Those within 0.3 eV can differ, since a flatter band nearby can outweigh that state.", "The rest of the states lies in shells that aren't named, such as most elements' outer s, or in no orbital, as between the atoms. Most metals' empty p shells aren't projected on, so their neighbours' counts and shares take in part of that weight.", "The empty d shell of Cs isn't projected on, so the other atoms' shares take in part of that weight.", "These states are calculated without spin–orbit coupling, which would split Cs 5p and Sn 5p.", "The remaining notes are on the crystal's structure and ground state.", "A non-collinear magnetic order, of which none was calculated, may be lower.", "In our tests on five chlorides and bromides, the gap in r²SCAN with a U was up to 1.5 eV too narrow. We have tested no fluoride, whose gap may be several eV too narrow.", "r²SCAN+U can choose the wrong magnetic order, or give one to a crystal that really has none."], "caution": "The crystal's structure or ground state is in some doubt; see the notes after the results.", "structure": {"cell": {"a": 7.13, "c": 20.276}, "sites": [["Cs", "6c", 0, 0, 0.394], ["Cu", "9d", 0.5, 0, 0.5], ["Sn", "3a", 0, 0, 0], ["F", "18h", 0.1301, 0.8699, 0.1828], ["F", "18h", 0.133, 0.867, 0.9459]], "relaxed_in": "r²SCAN+U (U = 3 eV on Cu)", "starting_structure": "a calculated one from the Materials Project"}, "values": {"filled_shells": {"Cs 5p": {"electrons_per_atom": 6.0, "centre_eV": -5.69, "lower_mark_eV": -5.9, "upper_mark_eV": -4.9}, "Cu 3d": {"electrons_per_atom": 9.1, "centre_eV": -2.44, "lower_mark_eV": -4.9, "upper_mark_eV": -0.5}, "Sn 5s": {"electrons_per_atom": 0.5, "centre_eV": -6.79, "lower_mark_eV": -6.8, "upper_mark_eV": -6.2}, "Sn 5p": {"electrons_per_atom": 0.7, "centre_eV": -4.43, "lower_mark_eV": -5.1, "upper_mark_eV": -2.8}, "F 2p": {"electrons_per_atom": 5.7, "centre_eV": -2.86, "lower_mark_eV": -5.0, "upper_mark_eV": -1.2}}, "shares_within_0.3_eV_of_the_valence_band_top_percent": {"Cu 3d": 58, "F 2p": 38, "the rest": 3}, "shares_within_0.3_eV_of_the_conduction_band_bottom_percent": {"Cu 3d": 80, "F 2p": 15, "the rest": 4}, "shares_of_the_highest_filled_state_percent": {"Cu 3d": 58, "F 2p": 38, "the rest": 4}, "shares_of_the_lowest_empty_state_percent": {"Cu 3d": 82, "F 2p": 13, "the rest": 5}}, "ground_state": {"method": "r²SCAN+U", "program": "our DFT code", "energy_above_hull_meV_per_atom": 0, "magnetic_order": "antiferromagnetic"}, "notes_on_the_results": {"notes": ["The highest energy at which Cs 5p holds most of the states is −5.47 eV, with no empty range between that and the next filled states.", "The remaining notes are on the crystal's structure and ground state.", "In its magnetic order, a distortion shifts atoms by up to 0.02 Å, which is averaged out in the structure that is given.", "The electrons with a U may settle in several states, and this is the lowest that a search found in this cell."]}, "run_times": {"this_property": ["Our DFT code, r²SCAN+U single point with density of states (36 atoms, 48 k-points, 336-point k-mesh for the density of states, spin-polarised): 5.5 min on 16 vCPUs (AMD EPYC)."]}}